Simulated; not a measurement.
{"formula": "Ca4MgAl2Si3O14", "space_group": "P1", "property": "lattice thermal conductivity", "of": {"temperature_K": 300}, "method": {"name": "harmonic phonons by finite displacements in r²SCAN", "program": "Our DFT code for the forces and phonopy 4.13 for the interpolation, with our own scripts for the force constants and sums", "known_error": "In our tests of r²SCAN, 11 of 136 crystals with a measured structure had an imaginary mode, and in 7 crystals whose lowest mode was at 20i to 73i cm⁻¹, VASP's lay within 9 cm⁻¹ of it."}, "notes": ["Wavevectors q are in the reciprocal axes of the conventional cell.", "The remaining notes are on the crystal's structure and ground state.", "The gap in r²SCAN is typically 20 to 30% too narrow, by our tests."], "caution": "Some of these results are doubtful; see the notes after them.", "values": {"conductivity_W_per_m_K": null}, "structure": {"cell": {"a": 5.023, "b": 7.742, "c": 7.777, "alpha": 90.12, "beta": 89.68, "gamma": 89.62}, "sites": [["Ca", "1a", 0, 0, 0], ["Ca", "1a", 0.0238, 0.3421, 0.332], ["Ca", "1a", 0.0233, 0.849, 0.5247], ["Ca", "1a", 0.0347, 0.5292, 0.8442], ["Mg", "1a", 0.5222, 0.1776, 0.6641], ["Al", "1a", 0.5291, 0.6765, 0.1741], ["Al", "1a", 0.5688, 0.8137, 0.8133], ["Si", "1a", 0.4626, 0.0313, 0.3042], ["Si", "1a", 0.4741, 0.3224, 0.0303], ["Si", "1a", 0.585, 0.5349, 0.5222], ["O", "1a", 0.2275, 0.8096, 0.8139], ["O", "1a", 0.266, 0.5389, 0.5169], ["O", "1a", 0.3056, 0.0904, 0.477], ["O", "1a", 0.3316, 0.2924, 0.8483], ["O", "1a", 0.3312, 0.4989, 0.1093], ["O", "1a", 0.3242, 0.8483, 0.2467], ["O", "1a", 0.3469, 0.168, 0.1556], ["O", "1a", 0.7083, 0.6628, 0.6683], ["O", "1a", 0.7283, 0.6058, 0.3442], ["O", "1a", 0.7257, 0.7455, 0.0046], ["O", "1a", 0.7294, 0.3513, 0.5545], ["O", "1a", 0.7383, 0.9995, 0.7567], ["O", "1a", 0.7804, 0.0276, 0.3053], ["O", "1a", 0.792, 0.3239, 0.039]], "relaxed_in": "r²SCAN", "starting_structure": "a calculated one from the Materials Project"}, "ground_state": {"method": "r²SCAN", "program": "our DFT code", "energy_above_hull_meV_per_atom": 35, "magnetic_order": "none"}, "notes_on_the_results": {"notes": ["No conductivity was calculated, since the Boltzmann equation needs every phonon to be real.", "There are imaginary modes at 1 of the 8 wavevectors that were calculated. The lowest calculated mode is 29i cm⁻¹ at q = (0, 1/2, 0). It has 56% of its kinetic energy on O and 34% on Ca. O moves furthest. So the crystal would distort at 0 K, unless zero-point motion prevents it. Heat can make such a structure stable, which harmonic phonons can't show."]}, "run_times": {"this_property": ["Our DFT code, r²SCAN single point, 649 runs: from 5 s (24 atoms, 48 k-points) to 51 s (48 atoms, 24 k-points) on 16 vCPUs, summing to 4.0 h.", "Our DFT code, r²SCAN DFPT permittivity and Born charges with their ground state (24 atoms, 36 k-points, further k-points of its own for the field's response): 75 s on 4 vCPUs (Intel Xeon 6975P-C).", "phonopy, phonon spectrum and thermal properties from given force constants (24 atoms): 14 s on 4 vCPUs (AMD EPYC).", "phonopy, phonon density of states from given force constants (24 atoms): 5 s on 4 vCPUs (AMD EPYC).", "Together these used 63 vCPU-hours."]}}